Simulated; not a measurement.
{"formula": "Fe(SO4)F", "space_group": "C2/c", "property": "effective masses", "method": {"name": "r²SCAN+U without spin–orbit coupling or phonons, as the bare bands' conductivity masses, averaged over each edge's carriers at 300 K", "program": "The DFT code and BoltzTraP2 26.3.1"}, "notes": ["A carrier's mass is the harmonic mean over directions.", "The distance to the next band is the least at one k-point, among the states within 0.1 eV of the edge.", "The moments are held in their order, which a real crystal may have lost at 300 K. Another order, even of nearly the same energy, can halve or double a heavy mass.", "Values are capped at 50 mₑ. A heavier mass is only rough, and the interpolation's noise can make it far too light.", "These masses can depend strongly on the U, and with the same U two codes differed by a quarter in one of our tests. Real carriers in such a crystal may hop as small polarons, which are left out.", "The remaining notes are on the crystal's structure and ground state.", "In our tests on oxides, the gap in r²SCAN with a U missed measured ones by 0.5 eV on average, and was about as often too wide as too narrow.", "r²SCAN+U can choose the wrong magnetic order, or give one to a crystal that really has none."], "caution": "Some of these results are doubtful; see the notes after them.", "values": {"electron_mass_mₑ": 12, "electron_masses_by_direction_mₑ": {"along c": 7.8, "along b": 7.8, "normal to the bc plane": "over 50"}, "electron_density_of_states_mass_mₑ": 12, "effective_density_of_conduction_states_at_300_K_per_cm3": 1e+21, "distance_to_the_next_conduction_band_of_its_spin_eV": 0.0, "hole_mass_mₑ": 7.3, "hole_masses_by_direction_mₑ": {"at 25° from c": 3.6, "along b": 12, "at 25° from the normal to the bc plane": 20}, "hole_density_of_states_mass_mₑ": 13, "effective_density_of_valence_states_at_300_K_per_cm3": 1.1e+21, "distance_to_the_next_valence_band_of_its_spin_eV": 0.0}, "structure": {"cell": {"a": 7.345, "b": 7.091, "c": 7.334, "beta": 119.65}, "sites": [["Fe", "4c", 0.25, 0.25, 0], ["S", "4e", 0, 0.1352, 0.25], ["O", "8f", 0.0976, 0.2592, 0.162], ["O", "8f", 0.1615, 0.0174, 0.4187], ["F", "4e", 0, 0.6665, 0.25]], "relaxed_in": "r²SCAN+U (U = 2.5 eV on Fe)", "starting_structure": "a calculated one from the Materials Project"}, "ground_state": {"method": "r²SCAN+U", "program": "dft", "energy_above_hull_meV_per_atom": 0, "magnetic_order": "antiferromagnetic"}, "notes_on_the_results": {"notes": ["Electrons: 7.81 mₑ along c, 7.85 along b and 830 normal to the bc plane, with a harmonic mean of 11.7. Their density-of-states mass, with all bands and valleys, is 12.1 mₑ. At the edge's own wavevector, the next band of its spin lies 0.14 eV higher. Among the states within 0.1 eV of the edge, that vertical distance falls to zero.", "The magnetic cell is twice as large as the crystal's primitive cell. That folds the bands, so the next band can be the same one, brought from another wavevector."], "on_the_method": {"known_error": "We have no test on magnets or on bands as narrow as its electrons' and holes', whose masses depend strongly on the functional and the U, and whose real carriers often hop as small polarons."}}, "run_times": {"this_property": ["r²SCAN+U single point with band energies, 7 runs (28 atoms, 120 k-points, spin-polarised): from 19 s (bands at 1 k-point) to 4.5 min (bands at 320 k-points) on 16 vCPUs (AMD EPYC), summing to 9.8 min.", "BoltzTraP2, band interpolation and Boltzmann transport (28 atoms, 28 bands, 572 irreducible k-points): 43 s on 4 vCPUs (Intel Xeon).", "Together these used 2.7 vCPU-hours."]}}